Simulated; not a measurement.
{"formula": "NaAgCO3", "space_group": "C2/c", "property": "relaxed structure and formation energy", "method": {"name": "r²SCAN", "program": "dft", "known_error": "On oxides and halides in our tests, it missed measured formation enthalpies by 0.07 eV per atom and volumes by 1% on average. Its competing phases and elements may have used any of our builds. Put on one zero, their energies agreed within 0.13 meV per atom in nine of ten, but about one magnetic run in fifty ended in another state."}, "notes": ["The hull is built from a list of measured and predicted phases of these elements, in the same method. Most of those were relaxed by a learned potential and then loosely by DFT, which in a few left the potential's cell as it was.", "In our tests the cohesive energies of 22 transition metals missed by 0.4 eV per atom on average, and a compound carries its elements' errors in proportion.", "A label such as Ag1 counts that element's sites, in the structure's order.", "The formation energy is relative to bcc Na, fcc Ag, graphite and O₂ molecules.", "r²SCAN puts Cu's and Ag's filled d levels too high, so such a compound's gap is typically 0.8 to 1.5 eV too narrow, and can close."], "structure": {"cell": {"a": 20.205, "b": 5.99, "c": 5.187, "beta": 103.23}, "sites": [["Na", "8f", 0.1879, 0.21, 0.1773], ["Ag", "4e", 0, 0.1451, 0.25], ["Ag", "4e", 0, 0.6383, 0.25], ["C", "8f", 0.1357, 0.236, 0.64], ["O", "8f", 0.1036, 0.1429, 0.4216], ["O", "8f", 0.106, 0.3525, 0.7897], ["O", "8f", 0.1998, 0.2068, 0.709]], "relaxed_in": "r²SCAN", "before_relaxation": {"source": "a guess, made by putting other elements into another crystal's structure, and relaxing or resizing it with learned potentials", "space_group": "P1", "cell": {"a": 5.215, "b": 5.968, "c": 10.583, "alpha": 74.8, "beta": 76.13, "gamma": 90}, "sites": [["Na", "1a", 0, 0, 0], ["Na", "1a", 0.1308, 0.656, 0.753], ["Na", "1a", 0.4931, 0.5881, 0.9999], ["Na", "1a", 0.6369, 0.2015, 0.7571], ["Ag", "1a", 0.0651, 0.2435, 0.375], ["Ag", "1a", 0.0696, 0.7471, 0.3786], ["Ag", "1a", 0.5642, 0.4536, 0.3777], ["Ag", "1a", 0.5741, 0.9587, 0.3781], ["C", "1a", 0.1852, 0.2139, 0.6469], ["C", "1a", 0.4599, 0.9757, 0.1078], ["C", "1a", 0.6796, 0.6972, 0.6493], ["C", "1a", 0.9532, 0.504, 0.1061], ["O", "1a", 0.0266, 0.146, 0.5853], ["O", "1a", 0.0265, 0.5984, 0.9797], ["O", "1a", 0.1085, 0.3691, 0.1643], ["O", "1a", 0.1227, 0.1588, 0.7753], ["O", "1a", 0.2325, 0.8644, 0.1708], ["O", "1a", 0.4054, 0.3376, 0.5845], ["O", "1a", 0.528, 0.8341, 0.5893], ["O", "1a", 0.5314, 0.0066, 0.9798], ["O", "1a", 0.6041, 0.6064, 0.7766], ["O", "1a", 0.6147, 0.052, 0.1669], ["O", "1a", 0.7248, 0.5514, 0.1706], ["O", "1a", 0.907, 0.6446, 0.5864]]}}, "values": {"formation_energy_eV_per_atom": -1.37, "energy_above_hull_meV_per_atom": 7, "cohesive_energy_eV_per_atom": 4.72, "band_gap_eV": 2.42, "gap_is_direct": true, "least_direct_gap_eV": 2.42, "density_g_per_cm3": 4.15, "volume_Å3_per_atom": 12.73, "magnetic_order": "none", "dimensions_of_bonding": 3, "is_polar": false, "nearest_neighbours_Å": {"C–O": 1.27, "Ag–O": 2.08, "Na–O": 2.27}, "neighbours": {"Na": "6 O at 2.27 to 2.71 Å [1 more O at 2.85 Å]", "Ag1 and Ag2": "2 O at 2.08 to 2.11 Å (177 to 179° apart) and 6 Ag at 2.90 to 3.12 Å", "C": "3 O (1 at 1.27, 1 at 1.29 and 1 at 1.30 Å)", "O1 and O2": "1 C at 1.29 to 1.30 Å, 1 Ag at 2.08 to 2.11 Å (C–O–Ag 124 to 129°) and 1 Na at 2.38 to 2.45 Å", "O3": "1 C at 1.27 Å and 4 Na at 2.27 to 2.71 Å"}, "shortest_distances_of_other_pairs_Å": {"Na–C": 2.75, "Na–Na": 3.47, "Na–Ag": 3.92}, "lowest_mixture_of_other_formulas": [{"formula": "Ag2CO3", "space_group": "P2_1/m", "share_of_atoms": 0.5, "formation_energy_eV_per_atom": -0.85, "structure_is_from": "the Materials Project"}, {"formula": "Na2CO3", "space_group": "P2_1/c", "share_of_atoms": 0.5, "formation_energy_eV_per_atom": -1.877, "structure_is_by_analogy": true}], "energy_above_that_mixture_meV_per_atom": -6}, "notes_on_the_results": {"notes": ["DFT reaches this structure both by itself and after a learned potential has taken the relaxation's first steps. No distortion of lower symmetry was looked for, except any that an order of spins or orbitals brings, so the crystal may be unstable against one.", "The crystal's relaxation began in space group P1 with 24 atoms in the primitive cell, and ended within 0.03 Å of the higher symmetry of space group C2/c.", "Through its 6 O, Na shares edges with 4 Na and 2 C, and corners with 4 Na (Na–O–Na 108 to 170°) and 2 C. Through its 3 O, C shares edges with 2 Na, and corners with 2 Na. That count leaves out Ag.", "The crystal lies 7 meV per atom above another structure of this formula, one from our own calculations in space group P2_1/c. That structure has a formation energy of −1.376 eV per atom and 12.6 Å³ per atom, and is listed with 24 atoms in its primitive cell. On its own mesh of k-points, that structure's gap is 2.2 eV in r²SCAN.", "No moments survive from a start with parallel spins.", "The band gap is direct, at Γ."]}, "run_times": {"relaxation_and_ground_state": ["The learned potential PET-MAD, first guess at the structure, which DFT may not use (24 atoms): 11 s on 4 vCPUs (Intel Xeon).", "r²SCAN single point, 2 runs (24 atoms, 36 k-points, spin-polarised): 27 s each on 16 vCPUs (Intel Xeon).", "r²SCAN relaxation, 3 runs (24 atoms): from 7 s (24 k-points, 6 steps) to 22 s (120 k-points, 2 steps) on 16 vCPUs, summing to 44 s.", "r²SCAN single point with band energies, 2 runs (24 atoms, 36 k-points): 9 s (bands at 7 k-points) and 10 s (bands at 135 k-points) on 16 vCPUs.", "Together these used 32 vCPU-minutes."]}}